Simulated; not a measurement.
{"formula": "Na3Ca2US6", "space_group": "C2/m", "property": "magnetic ordering temperature, exchange couplings and magnons", "method": {"name": "r²SCAN fit to collinear orders' energies, with a classical Monte Carlo", "program": "The DFT code and UppASD 6.0.2", "known_error": "Our tests had too few crystals with such spins to give its error."}, "notes": ["The couplings are from the energies of collinear orders, with the relaxed crystal held. 10 runs were made, in cells of up to 24 atoms. The k-meshes have 18 to 24 points.", "The Curie–Weiss temperature is much rougher than an ordering temperature, and can have the wrong sign where couplings compete.", "With the same couplings, quantum spins S would have mean-field and Curie–Weiss temperatures (S + 1)/S times as large as these classical ones.", "The remaining notes are on the crystal's structure and ground state.", "A partly filled 5f shell has several states in r²SCAN, and a calculation can end in one that is up to 0.1 eV per atom above the lowest, with another gap and another ranking of the magnetic orders.", "The ground state's moments on uranium are the spins alone, without the orbital moments that spin–orbit coupling brings. The real moments on uranium, and their order, may be quite different, or they may vanish.", "r²SCAN puts the filled 5f levels of uranium too high and the empty ones too low, so the real gap may be much wider than r²SCAN's.", "With spin–orbit coupling a gap in r²SCAN is usually too narrow, so it needn't be nearer the real one than the gap without.", "r²SCAN can choose the wrong magnetic order, or give one to a crystal that really has none."], "caution": "Some of these results are doubtful; see the notes after them.", "structure": {"cell": {"a": 6.953, "b": 12.045, "c": 6.979, "beta": 109.5}, "sites": [["Na", "2a", 0, 0, 0], ["Na", "4g", 0, 0.3317, 0], ["Ca", "4h", 0, 0.1667, 0.5], ["U", "2d", 0, 0.5, 0.5], ["S", "4i", 0.2634, 0, 0.7258], ["S", "8j", 0.2331, 0.3434, 0.7298]], "relaxed_in": "r²SCAN", "starting_structure": "a calculated one from the Alexandria database"}, "values": {"neel_temperature_K": null}, "ground_state": {"method": "r²SCAN", "program": "dft", "energy_above_hull_meV_per_atom": 0, "magnetic_order": "antiferromagnetic"}, "notes_on_the_results": {"notes": ["Because of the f moments of U, none of the figures below is given as a value.", "They are fitted to E = −Σ J e·e over pairs of unit vectors, so a positive J favours parallel spins. There are 5 couplings, out to 9.0 Å, which take in those of longer bonds. They have as many terms as there are energies, so nothing tests the fit. The spins are U 1.0 μB, by the orders' net moments. Spin–orbit coupling is left out, and the functional describes the f moments of U badly, so what follows may be far from the truth.", "The chief couplings in meV, each with the first atom's number of such neighbours and how their spins lie: U–U 0.00 (6 at 6.95 Å, parallel), +0.02 (2 at 6.98 Å, opposed), −0.15 (2 at 8.04 Å, opposed), −0.06 (4 at 8.99 Å, opposed).", "All of one atom's couplings add up to: U +0.53 meV. In such a sum each counts as positive where it favours this order. In the model, parallel spins lie 0.53 meV per spin above this order, with the structure held.", "In the model this order is stable against every small turn, so no spiral, canting or other order lies lower.", "In a classical Monte Carlo (UppASD) it orders at 1.3 K, against 2.0 K in mean field. The order's stiffness depends on distant couplings, which stand in for all longer ones, so the Monte Carlo's figure is rough. The Curie–Weiss temperature is −2.0 K for these classical spins.", "Magnons, by UppASD's linear spin-wave theory without anisotropy: their band is 1.1 meV wide, and long waves travel at 1.2 km/s in the fastest direction and 0.16 in the slowest. But the long waves depend too much on distant couplings for that to be given as a value."]}, "run_times": {"this_property": ["r²SCAN single point, 8 runs (24 atoms, spin-polarised): from 11 s to 18 s (both of those: 24 k-points) on 16 vCPUs, summing to 2.0 min.", "r²SCAN single point, 2 runs (24 atoms, 18 k-points, spin-polarised): 52 s each on 4 vCPUs (Intel Xeon).", "UppASD, classical Heisenberg Monte Carlo temperature scan with the model's ground state and spin waves (2 spins and 14 couplings per cell, supercells of some thousands of spins): 23 s on 16 vCPUs (AMD EPYC).", "Together these used 45 vCPU-minutes."]}}